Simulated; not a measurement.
{"formula": "BaCN2", "space_group": "Pnma", "property": "Bader charges", "method": {"name": "r²SCAN, with Bader's analysis of the density", "program": "our DFT code", "known_error": "In our tests on over 100 crystals, our DFT code's and VASP's mean charges of an element differed by 0.01 e in the median, and by about 0.3 e at most, in perchlorates, where our DFT code's match a calculation with all the electrons."}, "notes": ["A Bader charge is not an oxidation state: in a salt it's usually smaller, and in an alloy it also counts how the atoms share the space.", "Our own script averages the atoms' charges, and gives any maximum of the density on a bond between two like atoms of a non-metal or metalloid to those atoms.", "The remaining notes are on the crystal's structure and ground state.", "The gap in r²SCAN is typically 20 to 30% too narrow, by our tests."], "values": {"mean_charges_e": {"Ba": 1.61, "C": 1.64, "N": -1.62}, "mean_basin_volumes_Å3": {"Ba": 26.9, "C": 8.3, "N": 21.4}}, "structure": {"cell": {"a": 12.563, "b": 4.317, "c": 5.809}, "sites": [["Ba", "4c", 0.1321, 0.25, 0.1549], ["C", "4c", 0.3771, 0.25, 0.1527], ["N", "4c", 0.3419, 0.25, 0.9547], ["N", "4c", 0.4082, 0.25, 0.3538]], "relaxed_in": "r²SCAN", "starting_structure": "a calculated one from the Alexandria database"}, "ground_state": {"method": "r²SCAN", "program": "our DFT code", "energy_above_hull_meV_per_atom": 0, "magnetic_order": "none"}, "run_times": {"this_property": ["Our DFT code, r²SCAN single point with Bader charges (16 atoms, 120 k-points): 33 s on 4 vCPUs (AMD EPYC)."]}}